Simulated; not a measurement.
{"formula": "Ba5Ta4O15", "space_group": "P-3m1", "property": "relaxed structure and ground state", "method": {"name": "r²SCAN", "program": "VASP 6.6.1", "in_general": "The crystal is relaxed with density functional theory in VASP, a plane-wave PAW code, using r²SCAN, a meta-GGA functional, with spin. DFT starts from a learned potential's guess (PET-MAD or PET-OMat) where that lies near the starting structure, and from the starting structure too where the guess goes far. A few collinear magnetic orders are tried wherever a moment survives, and the relaxation keeps the starting symmetry unless such an order lowers it. All this is at 0 K, for perfectly ordered crystals, without zero-point energy, spin–orbit coupling, a Hubbard U or long-range dispersion forces. VASP gives the energies, forces and stresses, and our own optimiser moves the atoms and the cell, with the stress corrected for the finite cutoff."}, "structure": {"cell": {"a": 5.8, "c": 11.854}, "sites": [["Ba", "1a", 0, 0, 0], ["Ba", "2d", "1/3", "2/3", 0.2115], ["Ba", "2d", "1/3", "2/3", 0.5678], ["Ta", "2c", 0, 0, 0.3134], ["Ta", "2d", "1/3", "2/3", 0.8964], ["O", "3e", 0.5, 0, 0], ["O", "6i", 0.1634, 0.8366, 0.3859], ["O", "6i", 0.1688, 0.8312, 0.8094]], "relaxed_in": "r²SCAN", "starting_structure": "a measured one from the Crystallography Open Database", "before_relaxation": {"space_group": "P-3m1", "cell": {"a": 5.789, "c": 11.82}, "sites": [["Ba", "1a", 0, 0, 0], ["Ba", "2d", "1/3", "2/3", 0.2128], ["Ba", "2d", "1/3", "2/3", 0.5696], ["Ta", "2c", 0, 0, 0.3141], ["Ta", "2d", "1/3", "2/3", 0.8971], ["O", "3e", 0.5, 0, 0], ["O", "6i", 0.1641, 0.8359, 0.3841], ["O", "6i", 0.1679, 0.8321, 0.8078]]}}, "values": {"volume_Å3_per_atom": 14.39, "density_g_per_cm3": 7.93, "formation_energy_eV_per_atom": -3.32, "cohesive_energy_eV_per_atom": 6.81, "band_gap_eV": 3.59, "least_direct_gap_eV": 3.61, "magnetic_order": "none"}, "measured": ["Measured at 298 K: a = 5.789 Å and c = 11.820 Å (Hojamberdiev et al., Dalton Transactions, 2016; COD 7039792). The relaxed volume is 0.7% larger. In the measured cell, the relaxed fractional coordinates put every atom within 0.03 Å of its measured place."], "notes_on_the_results": {"notes": ["Relaxed Ba₅Ta₄O₁₅: space group P-3m1, 24 atoms in the primitive cell, 14.39 Å³ per atom, 7.93 g/cm³", "Neighbours: Ba1 and Ba2 have 12 O at 2.68 to 3.02 Å [BaO₁₂ cuboctahedron]. Ba3 has 12 O (3 at 2.75, 6 at 2.95 and 3 at 3.31 Å) [BaO₁₂ anticuboctahedron]. Ta1 has 6 O (3 at 1.85 and 3 at 2.24 Å) [TaO₆ octahedron, uneven bonds, angles 82 to 100°]. Ta2 has 6 O (3 at 1.95 and 3 at 2.08 Å) [TaO₆ octahedron, angles 88 to 95°]. O1 has 2 Ta at 2.08 Å (180° apart) and 4 Ba (2 at 2.90 and 2 at 3.02 Å). O2 has 1 Ta at 1.85 Å and 4 Ba (1 at 2.68, 1 at 2.75 and 2 at 2.95 Å). O3 has 2 Ta at 1.95 and 2.24 Å (171° apart) and 4 Ba (1 at 2.83, 2 at 2.91 and 1 at 3.31 Å). The shortest Ba–Ta distance is 3.56 Å and Ba–Ba 3.72 Å.", "Formation energy: −3.320 eV per atom, from bcc Ba (space group Im-3m), bcc Ta (space group Im-3m) and O₂ molecules.", "Magnetism: no moments survive from a start with parallel spins.", "Band gap (r²SCAN): 3.59 eV, indirect, from A to Γ. At their nearest, the two edges' k-points lie 0.27 Å⁻¹ apart. The least direct gap is 3.61 eV, at A."]}, "run_times": {"this_calculation": ["VASP, r²SCAN single point (24 atoms, 36 k-points, spin-polarised, light settings): 8.4 min on 4 vCPUs (AMD EPYC).", "VASP, r²SCAN single point (24 atoms, 75 k-points): 2.6 min on 16 vCPUs (AMD EPYC).", "The learned potential PET-OMat, finite-difference Hessian to precondition DFT's relaxation (24 atoms): 13 s on 4 vCPUs (Intel Xeon).", "VASP, r²SCAN relaxation (24 atoms, 36 k-points, 2 steps): 3.4 min on 16 vCPUs (AMD EPYC).", "VASP, r²SCAN single point with band energies (24 atoms, 36 k-points, bands at 56 k-points): 7.6 min on 16 vCPUs (AMD EPYC).", "Together these used 4.2 vCPU-hours."]}}